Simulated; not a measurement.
{"formula": "CoMnTe2", "space_group": "P-4m2", "property": "magnetic moments under pressure", "method": {"name": "r²SCAN+rVV10, from cells of slightly less and more volume with the shape and atoms relaxed, at 0 K", "program": "dft", "known_error": "In our tests of r²SCAN on three strongly magnetic metals, the net moment's fall with pressure was within 12% of the measured one in two of them, but three times too small in YFe₂, and in 29 crystals whose d ln m/d ln V was 1 or more, another meta-GGA found no magnetic order in half, and typically differed by a factor of two in the rest."}, "notes": ["Its molecules, chains or layers are only weakly bound to one another, so the modulus, and any slope per GPa, is rough.", "The values leave out spin–orbit coupling.", "The remaining notes are on the crystal's structure and ground state.", "r²SCAN+rVV10 can give a metal moments that are too large, or that the real one lacks, and can choose the wrong order.", "r²SCAN puts the magnetic metals Cr, Fe and Co too low in energy beside many of their compounds, so this crystal's energy above the hull may be too high."], "caution": "The crystal's structure or ground state is in some doubt; see the notes after the results.", "values": {"log_moment_slope_with_log_volume": 0.35, "hydrostatic_bulk_modulus_GPa": 20.2}, "structure": {"cell": {"a": 4.018, "c": 6.288}, "sites": [["Co", "1a", 0, 0, 0], ["Mn", "1b", 0.5, 0.5, 0], ["Te", "2g", 0, 0.5, 0.2718]], "relaxed_in": "r²SCAN+rVV10", "starting_structure": "a calculated one from the Alexandria database"}, "ground_state": {"method": "r²SCAN+rVV10", "program": "dft", "energy_above_hull_meV_per_atom": 117, "magnetic_order": "antiferromagnetic"}, "notes_on_the_results": {"notes": ["With 2% less and more volume (steps of 0.02 in ln V), and the shape and atoms relaxed, in the same magnetic order, the pressure changes by +0.44 and −0.37 GPa, which is a bulk modulus of 20.2 GPa. Each 1% of volume changes a by 0.26% and c by 0.48%.", "The integral of the spin density's size, which is 1.63 μB per atom, changes by −0.71% when squeezed and by +0.68% when stretched, so d ln m/d ln V is 0.35.", "The remaining notes are on the crystal's structure and ground state.", "In its magnetic order, a distortion strains the crystal by up to 2.5% and shifts atoms by up to 0.08 Å, which is averaged out in the structure that is given."]}, "run_times": {"this_property": ["r²SCAN+rVV10 relaxation in a fixed cell, 7 runs (8 atoms, 420 k-points, spin-polarised): from 59 s (1 step) to 2.9 min (4 steps) on 16 vCPUs (Intel Xeon), summing to 14 min."]}}